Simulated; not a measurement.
{"what": "The passage of one Au atom through monolayer h-BN with no defect, at 2% biaxial tension.", "series": ["Metals through monolayer h-BN with no defect, at 2% biaxial tension (the metal changes)", "Au through monolayer h-BN with no defect, under biaxial tension (the strain changes)"], "method": "Plane-wave PAW DFT in our DFT code, with a smooth cutoff about 510 eV, Gaussian smearing of 0.01 eV, a dipole correction and a search for lower electronic states at each minimum and top. Structures, and every value that names no other method, are from r²SCAN+rVV10 on Γ alone, at its own lattice constant. The values of HSE06+rVV10, rev-vdW-DF2, RPBE are single points at those structures, and not their own minima or saddles. HSE06's rVV10 has our DFT code's own fitted damping. RPBE has no dispersion. The periodic cell is neutral, with one guest, and the sheet free-standing, with no substrate, metal film or field. Energies are static, with no zero-point or thermal terms, and with collinear spin and no spin–orbit coupling.", "search": "The learned potential PET-MAD-S 1.6 proposed the structures: it dropped the atom on up to ten spots of each face (or of one, where they're alike) and put it at 16 random places in the sheet, all within 2.3 Å of the cell's middle, and relaxed 5 ways through, of which 3 had their minima relaxed in DFT. The minima and tops given here were then relaxed in r²SCAN+rVV10, with every atom free and the cell fixed, the tops by a climbing elastic band. The atom was also dropped on any of the usual sites that those lacked in r²SCAN+rVV10 itself. The path is the lowest over all those hops, which may be joined through copies by symmetry. Hops that looked far lower than the highest weren't climbed. No path was tried on which the atom stays behind in place of one of the sheet's, so a lower route may exist.", "lab_check": "The barriers are unchecked, as we found no measured one for a metal's passage through a known opening. Against related measurements, mostly on supported sheets or bulk crystals, r²SCAN+rVV10 missed two of our marks. Taking a top under the free atom's energy plus 0.3 eV as passable, it gave 4 of 5 reported outcomes (3 of them inferred with DFT's help), but not the only one that was blocked, Au at bilayer silica. For K on graphene it gave a binding 46% (0.46 eV) stronger, and a height just over 7% lower, than those on graphite, against marks of 25% and 7%. It met our marks on 6 bond lengths in graphene's holes (1.2% off on average; 4 are EXAFS fits of N-doped carbon powders) and on adatoms' sites and magnetism (5 of 6 right, but not Co's site).", "known_errors": "The search can miss a lower path or minimum. A second one, with other random starts and twice the effort, moved 5 of 58 random cases' barriers by over 0.1 eV: one down by 0.4 eV (53%), and four up by 8 to 14%. Another learned potential led DFT to a barrier over 0.1 eV lower in 2 of 27 (by 4 to 5%), and to such a deeper minimum in 1 of 28 (by 7% of its binding). Cells about twice as large moved 10 barriers by 0.05 eV on average (1.5% of their mean, but 45% of the smallest), and their binding energies by up to 7%, though the cases that depend most on the k-mesh weren't among them. In 4 cases VASP, on the same structures, differed by up to 0.02 eV in the barrier (at most 8%) and up to 0.13 eV in the binding energy (29% of that one).", "definitions": "A minimum counts if the guest has pulled none of the sheet's atoms from its place, or else only where no other was found. A landing is the lowest such one that an atom dropped from that side relaxed into, which can lie within the sheet, or at which the proposed paths stopped at over 0.5 Å from the middle on that side, if the way from there has the same top. A barrier is the path's top over that landing, so it leaves out the energy to get away again afterwards. The binding energy is the free atom's and the empty sheet's, less that of the deepest minimum that counts, which needn't lie on the path. A height is over the sheet's middle plane, as that lies about the atom. The solid metal is fcc Au.", "empty_sheet": {"cell": "B36N36", "unstrained_lattice_constant_A": 2.499, "faces_are_alike": true, "widest_straight_channel_radius_to_the_nuclei_A": 1.47, "buckling_A": 0.0, "cell_moment_muB": {"r²SCAN+rVV10": 0.0, "HSE06+rVV10": 0.0, "rev-vdW-DF2": 0.0, "RPBE": 0.0}, "highest_filled_and_lowest_empty_level_from_the_upper_vacuum_eV": {"r²SCAN+rVV10": [-6.12, -0.92], "HSE06+rVV10": [-6.66, -1.05]}}, "free_atom_moment_muB": {"r²SCAN+rVV10": 1.0, "HSE06+rVV10": 1.0, "rev-vdW-DF2": 1.0, "RPBE": 1.0}, "energies": {"barrier_from_above_eV": {"r²SCAN+rVV10": 8.0, "HSE06+rVV10": 8.27, "rev-vdW-DF2": 7.95, "RPBE": 8.06}, "binding_energy_eV": {"r²SCAN+rVV10": 0.58, "HSE06+rVV10": 0.35, "rev-vdW-DF2": 0.4, "RPBE": -0.17}, "top_over_the_free_atom_eV": {"r²SCAN+rVV10": 7.42, "HSE06+rVV10": 7.91, "rev-vdW-DF2": 7.55, "RPBE": 8.23}, "deepest_minimum_over_the_solid_metal_eV": {"r²SCAN+rVV10": 3.24}, "top_over_the_solid_metal_eV": {"r²SCAN+rVV10": 11.24}}, "agreement": {"barrier_from_above": "The 4 functionals span 0.32 eV (4% of r²SCAN+rVV10's value), and agree on the sign.", "binding_energy": "The 4 functionals span 0.75 eV (129% of r²SCAN+rVV10's value), and differ in sign.", "top_over_the_free_atom": "The 4 functionals span 0.81 eV (11% of r²SCAN+rVV10's value), and agree on the sign."}, "rates": {"about": "log₁₀ of the passages a second of an atom at the upper landing, by Arrhenius's law with an assumed, and not calculated, attempt frequency of 10¹³ per second. It leaves out getting away on the far side, and the atom's leaving by easier ways.", "at_100_C": {"r²SCAN+rVV10": -95.0, "HSE06+rVV10": -98.7, "rev-vdW-DF2": -94.4, "RPBE": -95.9, "spread_in_decades": 4.3}, "at_400_C": {"r²SCAN+rVV10": -46.9, "HSE06+rVV10": -48.9, "rev-vdW-DF2": -46.5, "RPBE": -47.3, "spread_in_decades": 2.4}}, "landing_from_above": {"height_A": 2.38, "nearest_neighbours_A": {"N": [2.37]}, "guest_hirshfeld_moment_muB": 0.81, "guest_bader_charge_e": -0.11, "largest_move_of_a_sheet_atom_A": 0.04, "cell_moment_muB": {"r²SCAN+rVV10": 1.0, "HSE06+rVV10": 1.0, "rev-vdW-DF2": 1.0, "RPBE": 1.0}, "highest_filled_and_lowest_empty_level_from_the_upper_vacuum_eV": {"r²SCAN+rVV10": [-5.33, -3.89], "HSE06+rVV10": [-5.34, -3.48]}}, "top_of_the_path": {"height_A": 0.02, "nearest_neighbours_A": {"N": [2.0, 2.17], "B": [2.02, 2.06]}, "guest_hirshfeld_moment_muB": 0.24, "guest_bader_charge_e": 0.09, "sheet_bonds_opened": ["B–N from 1.47 to 3.43 Å", "B–N from 1.47 to 3.41 Å"], "largest_move_of_a_sheet_atom_A": 2.13, "cell_moment_muB": {"r²SCAN+rVV10": 1.0, "HSE06+rVV10": 1.0, "rev-vdW-DF2": 1.0, "RPBE": 1.0}, "highest_filled_and_lowest_empty_level_from_the_upper_vacuum_eV": {"r²SCAN+rVV10": [-4.28, -3.12], "HSE06+rVV10": [-4.69, -2.99]}, "energy_of_bending_the_sheet_alone_eV": 11.29}, "path": {"about": "From above to below, in r²SCAN+rVV10. Energies count from the landing from above, and the images' include the smearing's entropy.", "steps": [{"minimum_eV": 0.0, "height_A": 2.38, "nearest_neighbours_A": {"N": [2.37]}}, {"hop": "not climbed, as it looked far lower than the highest"}, {"minimum_eV": 0.1, "height_A": 2.47, "nearest_neighbours_A": {"B": [2.42]}}, {"hop": "climbed", "top_eV": 8.0, "images_height_A": [2.47, 2.37, 1.98, 1.59, 0.02, -1.16, -2.04, -2.41, -2.47], "images_eV": [0.1, 0.0, 2.26, 6.47, 8.0, 7.89, 4.16, 0.13, 0.1], "images_cell_moment_muB": [1.0, 1.0, 1.0, 1.0, 1.0, 1.0, 1.0, 1.0, 1.0], "its_dips_relaxed": [{"minimum_eV": 0.0, "height_A": 2.38, "nearest_neighbours_A": {"N": [2.37]}}]}, {"minimum_eV": 0.1, "height_A": -2.47, "nearest_neighbours_A": {"B": [2.42]}}, {"hop": "not climbed, as it looked far lower than the highest"}, {"minimum_eV": 0.0, "height_A": -2.38, "nearest_neighbours_A": {"N": [2.37]}}], "higher_paths_tops_eV": [9.02]}, "structures": {"about": "Cartesian positions in Å, from r²SCAN+rVV10, of the guest and of 24 of the sheet's atoms about its way.", "cell": [[15.296, 0.0, 0.0], [-7.648, 13.247, 0.0], [0.0, 0.0, 14.0]], "empty": ["B 0.00 1.47 0.00", "N 1.27 0.74 0.00", "B -1.27 3.68 0.00", "N 0.00 2.94 0.00", "N -1.27 5.15 0.00", "B 1.27 -0.74 0.00", "N 2.55 -1.47 0.00", "B 2.55 1.47 0.00", "N 3.82 0.74 0.00", "B 1.27 3.68 0.00", "N 2.55 2.94 0.00", "B 3.82 -0.74 0.00", "N -3.82 0.74 0.00", "B -2.55 -2.94 0.00", "N -1.27 -3.68 0.00", "B -3.82 -0.74 0.00", "N -2.55 -1.47 0.00", "B -2.55 1.47 0.00", "N -1.27 0.74 0.00", "B -3.82 3.68 0.00", "N -2.55 2.94 0.00", "B 0.00 -2.94 0.00", "B -1.27 -0.74 0.00", "N 0.00 -1.47 0.00"], "landing_from_above": ["Au -1.26 0.74 2.41", "B 0.02 1.48 0.03", "N 1.28 0.74 0.00", "B -1.27 3.68 0.00", "N 0.00 2.95 0.00", "N -1.27 5.15 0.00", "B 1.28 -0.74 0.00", "N 2.55 -1.47 0.00", "B 2.55 1.47 0.00", "N 3.83 0.74 0.00", "B 1.28 3.68 0.00", "N 2.55 2.94 0.00", "B 3.83 -0.74 0.00", "N -3.83 0.74 0.00", "B -2.55 -2.95 0.00", "N -1.27 -3.68 0.00", "B -3.83 -0.74 0.00", "N -2.55 -1.48 0.00", "B -2.57 1.48 0.03", "N -1.27 0.74 0.03", "B -3.83 3.68 0.00", "N -2.55 2.95 0.00", "B 0.00 -2.95 0.00", "B -1.27 -0.76 0.03", "N 0.00 -1.48 0.00"], "top_of_the_path": ["Au -0.80 1.46 -0.39", "B 0.37 0.55 -1.76", "N 1.57 0.45 -1.03", "B -1.35 3.85 0.50", "N -0.11 3.15 0.43", "N -1.33 5.29 0.38", "B 1.40 -0.92 -0.43", "N 2.62 -1.53 -0.01", "B 2.59 1.42 -0.45", "N 3.84 0.72 -0.15", "B 1.18 3.70 0.11", "N 2.45 2.90 -0.19", "B 3.87 -0.75 -0.04", "N -3.85 0.81 0.12", "B -2.54 -2.92 -0.14", "N -1.28 -3.68 -0.05", "B -3.77 -0.68 -0.11", "N -2.51 -1.45 -0.36", "B -2.72 1.69 0.34", "N -0.87 -0.05 -1.94", "B -3.93 3.80 0.39", "N -2.67 3.11 0.56", "B 0.03 -2.99 -0.04", "B -1.16 -0.95 -0.82", "N 0.10 -1.58 -0.31"]}, "run_times": ["relaxation with r²SCAN+rVV10 in our DFT code (2 atoms): 4 s on 8 vCPUs (AMD EPYC).", "starting structures, relaxed by the learned potential PET-MAD-S 1.6 (72 atoms): 57 s on 4 vCPUs (AMD EPYC).", "r²SCAN+rVV10 relaxations in our DFT code, with searches for lower electronic states, 11 runs (72 to 73 atoms): 24 to 190 s each on 16 vCPUs (AMD EPYC, Intel Xeon).", "a search for resting places and paths, by the learned potential PET-MAD-S 1.6 (73 atoms): 1,088 s on 8 vCPUs (AMD EPYC).", "r²SCAN+rVV10 climbing elastic band in our DFT code, with a search for lower electronic states at its top, 3 runs (73 atoms): 693 to 1,226 s each on 16 vCPUs (AMD EPYC, Intel Xeon).", "single points in our DFT code, with searches for lower electronic states, by r²SCAN+rVV10, rev-vdW-DF2, RPBE, 4 runs (1 to 73 atoms): 49 to 294 s each on 16 vCPUs (AMD EPYC, Intel Xeon).", "HSE06+rVV10 single point in our DFT code, started from r²SCAN+rVV10's, with searches for lower electronic states, 2 runs (73 atoms): 23 to 68 s each on one H100.", "single points in our DFT code, with searches for lower electronic states, by r²SCAN+rVV10 (72 atoms): 46 s on 16 vCPUs (AMD EPYC).", "HSE06+rVV10 single point in our DFT code, started from r²SCAN+rVV10's, with searches for lower electronic states, 2 runs (1 to 72 atoms): 16 to 19 s each on one H200.", "r²SCAN+rVV10 relaxation of the solid metal in our DFT code (1 atoms): 14 s on 8 vCPUs (AMD EPYC)."]}